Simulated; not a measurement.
{"material": "amorphous Sn₆₆Ga₃₄ oxide", "nominal_atomic_percent": {"Ga": 12.01, "O": 64.66, "Sn": 23.32}, "how_its_cells_were_made": "The learned potential PET-MAD-S 1.6 cooled 6 melts of about 100 atoms (starting temperature 3300 to 3900 K) at 73 to 86 K/ps, with its pressure corrected to DFT's, to 45% of their starting temperature, and then to 300 K in a few ps. VASP, in r²SCAN+rVV10 without spin, then relaxed each glass's atoms and volume at 0 K. Springs kept the hot anions from pairing. So fast a quench leaves more disorder than a real glass has, and the composition may really crystallise or unmix.", "cell": "Number 2 of 6. One cell's values scatter about the glass's.", "atoms_in_the_cell": {"Ga": 12, "O": 64, "Sn": 23}, "structure": {"method": "A learned potential's quench, last relaxed in r²SCAN+rVV10 by our DFT code.", "cubic_cell_side_angstrom": 10.75, "positions_angstrom": {"Ga": [[6.82, 10.06, 5.39], [7.59, 7.27, 2.78], [4.49, 6.8, 2.06], [1.17, 3.82, 3.03], [9.05, 9.47, 0.42], [2.45, 1.47, 7.83], [2.6, 4.98, 0.66], [10.21, 5.82, 4.19], [6.09, 9.54, 1.24], [3.07, 9.29, 6.72], [0.42, 6.91, 7.7], [3.98, 7.53, 9.67]], "O": [[7.53, 2.79, 7.8], [8.1, 9.01, 2.14], [1.38, 8.61, 7.38], [7.29, 9.56, 10.58], [1.41, 10.18, 0.71], [6.71, 0.47, 8.52], [5.04, 3.76, 8.39], [10.54, 0.62, 4.15], [3.85, 2.51, 6.59], [2.97, 1.38, 0.48], [5.64, 5.1, 2.55], [2.78, 3.84, 2.1], [1.24, 6.21, 1.3], [4.76, 9.53, 10.53], [4.02, 0.94, 8.63], [6.34, 1.1, 5.88], [7.25, 4.7, 10.07], [9.44, 5.84, 5.85], [7.28, 5.77, 7.25], [10.44, 5.8, 8.89], [7.13, 6.65, 4.56], [2.8, 8.37, 5.14], [0.48, 9.22, 2.91], [0.5, 2.33, 1.94], [5.29, 3.01, 0.68], [5.95, 7.84, 1.97], [10.02, 4.24, 0.25], [8.92, 2.78, 5.05], [5.1, 10.73, 2.26], [4.81, 2.33, 3.77], [7.94, 5.88, 1.54], [2.13, 4.53, 9.74], [1.46, 2.87, 4.62], [9.67, 0.64, 7.12], [8.56, 9.05, 5.12], [5.69, 8.96, 4.49], [3.21, 8.37, 2.24], [10.12, 3.44, 7.21], [9.55, 7.12, 3.12], [4.12, 6.14, 8.42], [6.89, 8.88, 7.04], [2.75, 0.6, 3.24], [10.34, 2.11, 9.69], [2.39, 8.32, 10.15], [1.78, 5.89, 6.95], [1.56, 0.13, 8.79], [5.95, 7.42, 9.53], [1.29, 5.63, 4.11], [4.17, 8.94, 8.13], [7.82, 2.92, 2.39], [1.72, 3.14, 7.82], [4.08, 5.11, 5.92], [6.67, 3.86, 5.28], [9.69, 8.07, 7.48], [3.99, 6.18, 0.43], [7.88, 1.9, 10.67], [10.19, 4.53, 2.86], [1.57, 0.89, 6.25], [9.47, 10.24, 9.47], [10.18, 7.94, 0.46], [9.65, 0.25, 1.54], [7.64, 0.31, 3.87], [4.12, 6.52, 3.84], [3.83, 10.61, 5.56]], "Sn": [[7.08, 2.16, 4.2], [9.48, 2.33, 0.97], [4.0, 9.54, 3.72], [10.7, 9.88, 7.97], [3.13, 1.68, 4.95], [6.04, 5.52, 8.84], [8.37, 4.13, 6.53], [4.22, 1.91, 1.85], [5.58, 5.34, 4.53], [8.13, 7.45, 6.28], [6.12, 9.33, 8.88], [0.92, 0.43, 2.36], [5.59, 1.93, 7.63], [0.24, 3.93, 9.12], [9.3, 9.89, 3.48], [2.67, 6.41, 5.21], [3.21, 4.48, 7.79], [9.92, 5.98, 1.26], [3.0, 10.45, 10.16], [1.37, 8.24, 1.23], [10.63, 1.92, 5.75], [6.78, 4.18, 1.16], [8.58, 1.34, 8.88]]}}, "density": {"method": "The volume that VASP's r²SCAN+rVV10 gave after the learned potential's quench.", "known_error": "It was 4% from the measured density (root mean square) in 45 oxide glasses and dense films.", "g_per_cm3": 6.14}, "thermal_conductivity": {"method": "Calculated by the harmonic theory of Allen and Feldman, in r²SCAN+rVV10 without spin, by our plane-wave PAW DFT code. That relaxed the cell's atoms again at its volume, to 0.003 eV/Å, and found its force constants by perturbation theory, at 500 eV and Γ. They were interpolated to 4×4×4 wavevectors, with the long-ranged forces of the Born charges. A mode's diffusivity sums its couplings to the others by the heat flux, and we gave that sum's delta function a Gaussian's standard deviation of 1.1 meV, which is four spacings of the lower half of the modes. The modes have Bose–Einstein statistics, and the structure is frozen at every temperature. Anharmonicity, the long free paths of sound waves, any electrons' heat and a film's interfaces are left out.", "known_error": "It usually reads low, and it failed its check on films. For about 55 bulk oxide glasses at room temperature, it gave a median 0.8 of the measured value, and 0.65 to 1.1 for eight in ten. About a quarter of those were measured as diffusivities, which we multiplied by our own heat capacities. For 19 oxide and nitride films the median was 0.8 too, but that range was 0.5 to 1.6, and it predicted the changes between one laboratory's films no better than assuming none. In–Zn and In–Ga–Zn oxides read 0.45 to 0.75, and no oxide of Hf or Zr could be checked. Other temperatures are nearly unchecked, and the cold values can be much lower still, as Si₃N₄'s was at 100 K.", "at_300_k_w_per_m_k": 0.818, "along_x_y_and_z_at_300_k_w_per_m_k": [0.823, 0.839, 0.792], "by_temperature_w_per_m_k": {"100 K": 0.442, "150 K": 0.593, "200 K": 0.695, "250 K": 0.767, "300 K": 0.818, "400 K": 0.881, "500 K": 0.915, "600 K": 0.936}}, "dielectric_response": {"method": "Perturbation theory in r²SCAN+rVV10 by our DFT code, on a shifted 2×2×2 mesh, with the ions' part from the harmonic modes at Γ. One soft mode can dominate that part in a cell.", "known_error": "These weren't themselves checked against measurements. In 356 oxide cells both constants were a median 2% above those of a method in VASP, whose static constant erred by about 25% against measured oxides. That one was 1.6 to 1.8 times too high for five of nine films with much La or Zr, and only 0.4 to 0.6 of the four highest measured constants, those of Nb₂O₅, SrTa₂O₆, LaLuO₃ and a bismuth borate.", "electronic_dielectric_constant": 4.11, "static_dielectric_constant": 12.9, "mean_born_charges_e": {"Ga": 3.02, "O": -2.05, "Sn": 4.12}}, "run_times": ["r²SCAN+rVV10 relaxation, perturbation theory with a field and Allen–Feldman sums in our DFT code (99 atoms): 733 s on 16 vCPUs (AMD EPYC)."]}